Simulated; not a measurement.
{"formula": "LiCo2Ge", "space_group": "Fm-3m", "property": "optical response and colour of a metal", "method": {"name": "r²SCAN", "program": "dft", "known_error": "In our tests on 21 metals, its reflectance near 633 nm missed the measured one by 4 percentage points in the median, but by 19 to 28 in copper, TiN and AuAl₂, and in an earlier test by 38 in VN."}, "notes": ["The spectrum is that of independent particles, without local fields or spin–orbit coupling. The free electrons' damping isn't calculated, but taken as 0.1 eV. The transitions between bands are smeared by 0.1 eV, and their lifetimes, which would smooth peaks and dips, are left out.", "A reflectance is a flat surface's at normal incidence, and the colour is that of its mirror reflection in daylight. They and ε are means over polarisations. The film is free-standing and has that mean ε, and the sunlight is AM1.5G. The sphere is far smaller than the wavelength, and a value for a range is a mean over photon energy.", "These are the figures of the magnetic order that is given, and can change much with that order. The plasma energy and colour can be far off if the moments are false. Its magnetic order, with its orbitals, has less symmetry than the structure, and so adds to any difference between polarisations. Domains, or warmth, would average that part out.", "The lowest plasmon is taken as the first energy at which ε₁ rises through zero with an ε₂ under 2, or under 5 if that zero is sharp. The strongest peak of energy loss can lie far higher. Over 8 eV ε₁ often grazes zero, so the plasmon can be many eV wide, and another zero could have counted. Its energy hasn't been tested against measurement.", "The remaining notes are on the crystal's structure and ground state.", "r²SCAN puts the magnetic metals Cr, Fe and Co too low in energy beside many of their compounds, so one that has been made can seem unstable, most of all where that element is among its competing phases."], "caution": "The crystal's structure or ground state is in some doubt; see the notes after the results.", "values": {"unscreened_plasma_energy_of_free_electrons_eV": 4.56, "polarisation_of_plasmon_and_onset": "in the direction in which the crystal conducts best", "lowest_plasmon_eV": 19.19, "interband_onset_eV": null, "reflectance_percent": {"450 nm": 46, "550 nm": 53, "633 nm": 59, "650 nm": 58}, "permittivity_at_633_nm": {"ε1": -4.8, "ε2": 20}, "interband_ε2": {"0.5 eV": 51, "0.75 eV": 30, "1 eV": 26, "1.25 eV": 26, "1.5 eV": 24, "2 eV": 19, "3 eV": 9.4, "5 eV": 5.1}, "plasmonic_quality_−ε1/ε2_at_633_nm": 0.24, "colour_CIELAB": {"L*": 79, "a*": 2, "b*": 9, "C*": 9}, "sunlight_absorbed_by_an_opaque_piece_percent": 42, "daylight_through_a_10_nm_film_percent": 30, "width_of_hyperbolic_range_eV": null, "absorption_of_a_small_sphere_in_water_um2_per_um3": {"400 to 700 nm": 21, "700 to 1350 nm": 5.7}, "mean_interband_ε2_from_800_to_2500_nm": 30}, "structure": {"cell": {"a": 5.564}, "sites": [["Li", "4a", 0, 0, 0], ["Co", "8c", 0.25, 0.25, 0.25], ["Ge", "4b", 0.5, 0.5, 0.5]], "relaxed_in": "r²SCAN", "starting_structure": "a measured one from the Crystallography Open Database"}, "ground_state": {"method": "r²SCAN", "program": "dft", "energy_above_hull_meV_per_atom": 95, "magnetic_order": "antiferromagnetic"}, "notes_on_the_results": {"notes": ["The free electrons' plasma energy is 4.56 eV (4.9 at 35° from c, 4.9 at 44° from a and 3.7 at 55° from b). The plasmon is given for light polarised in the direction in which the crystal conducts best. That polarisation's ε₁ first rises through zero at 1.19 eV, but with an ε₂ of 25 that is too damped to count as a plasmon. The lowest zero that is sharp, or has little loss, is the plasmon at 19.19 eV.", "Up to 8 eV, the mean ε₂ of the transitions between bands has local peaks of 13 at 3.6 eV and 7.9 at 5.8 eV. For light polarised in the direction in which the crystal conducts best, the ε₂ of the transitions between bands is already over 1 at 0.3 eV, the lowest energy that is looked at, so no onset is given. A clear window, in which it stays under 1 just above the plasmon, is looked for only where the plasmon lies under 5 eV.", "At 633 nm, depending on the polarisation, the reflectance runs from 58 to 61%, a contrast of 3 points.", "Between 0.5 and 5 eV, a small sphere of it in water absorbs with its most prominent peak at 4.56 eV, where its cross-section for each volume is 79 μm² per μm³ and ε is −1.4 + 4.7i. The sphere's plasmon needs ε₁ near −3.5 and a small ε₂.", "From 1.19 eV to 1.32 eV, ε₁ is negative for one polarisation and positive for another, and that is the widest of several such stretches. But to count as hyperbolic it has to be larger in size than ε₂ in both, and no such range is 0.05 eV wide. Within that stretch it comes nearest at 1.24 eV, where ε is −5.7 + 29i at 55° from a and 0.87 + 26i at 35° from a.", "The order of its spins splits polarisations that the structure makes alike, so its contrast between polarisations and any hyperbolic range may owe something to that order, and aren't given as values.", "The remaining notes are on the crystal's structure and ground state.", "Its volume ends 6% smaller than in the measured structure from which it began, which is beyond the usual error.", "DFT often gives a metal weak moments that the real one lacks, so this one's may not be real."]}, "run_times": {"this_property": ["r²SCAN single point with independent-particle optics (8 atoms, 2,916 k-points, 50 empty bands, spin-polarised): 38 min on 16 vCPUs (AMD EPYC)."]}}